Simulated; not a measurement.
{"formula": "TlScSe2", "space_group": "R-3m", "property": "electronic permittivity and Born charges", "method": {"name": "HSE06 perturbation theory, with the ions held, on the structure from r²SCAN+rVV10", "program": "dft", "known_error": "In our tests of HSE06 on 19 crystals without moments, the electronic permittivity was typically 2% from the measured one, and at worst 35% too low."}, "notes": ["The indices and the reflectance, at normal incidence, hold well below the gap and above the vibrations, and the polarisability is by Clausius and Mossotti's relation. A single permittivity is a mean over directions, and the single index and the reflectance follow from the mean electronic permittivity. The principal indices are listed lowest first, and the birefringence is their spread.", "Tensors have x along a and y in the plane of a and b, and a Born tensor is that of the atom at its site's listed position, with a row for each direction of the field.", "The structure's stability wasn't tested in HSE06.", "The values leave out spin–orbit coupling.", "The remaining notes are on the crystal's structure and ground state.", "Without spin–orbit coupling, a narrow gap in r²SCAN+rVV10 of a compound of Sb, Te, Hg or Tl can be too wide as well as too narrow.", "With spin–orbit coupling a gap in r²SCAN+rVV10 is usually too narrow, so it needn't be nearer the real one than the gap without."], "caution": "Some of these results are doubtful; see the notes after them.", "structure": {"cell": {"a": 3.931, "c": 22.995}, "sites": [["Tl", "3a", 0, 0, 0], ["Sc", "3b", 0, 0, 0.5], ["Se", "6c", 0, 0, 0.232]], "relaxed_in": "r²SCAN+rVV10", "starting_structure": "a calculated one from the Materials Project"}, "values": {"electronic_permittivity": 8.39, "refractive_index": 2.9, "principal_refractive_indices": [2.831, 2.831, 3.024], "birefringence": 0.193, "reflectance_below_the_gap": 0.237, "electronic_polarisability_Å3_per_formula_unit": 17.4, "electronic_permittivity_tensor": [[8.01, 0, 0], [0, 8.01, 0], [0, 0, 9.15]], "born_charges_e": [{"site": "Tl", "mean": 2.3, "tensor": [[1.69, 0, 0], [0, 1.69, 0], [0, 0, 3.54]]}, {"site": "Sc", "mean": 3.71, "tensor": [[4.29, 0, 0], [0, 4.29, 0], [0, 0, 2.54]]}, {"site": "Se", "mean": -3.01, "tensor": [[-2.99, 0, 0], [0, -2.99, 0], [0, 0, -3.04]]}]}, "ground_state": {"method": "r²SCAN+rVV10", "program": "dft", "energy_above_hull_meV_per_atom": 0, "magnetic_order": "none"}, "notes_on_the_results": {"notes": ["Where the gap without exact exchange is narrow or closed, as it is here, HSE06's electronic permittivity can be far off."]}, "run_times": {"this_property": ["HSE06 single point (4 atoms, 100 k-points): 8 s on 16 vCPUs (AMD EPYC).", "HSE06 DFPT permittivity and Born charges with their ground state (4 atoms, 100 k-points, further k-points of its own for the field's response): 38 s on 16 vCPUs (AMD EPYC).", "Together these used 12 vCPU-minutes."]}}